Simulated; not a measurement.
{"formula": "TbCuSnS3", "space_group": "P2_1/m", "property": "relaxed structure and formation energy", "method": {"name": "r²SCAN", "program": "our DFT code", "known_error": "On compounds of trivalent lanthanides with 4f in the core in our tests, it missed measured volumes by 1.5% and five formation enthalpies by 0.1 eV per atom on average. Its competing phases and elements may have used any of our builds. Put on one zero, their energies agreed within 0.13 meV per atom in nine of ten, but about one magnetic run in fifty ended in another state."}, "notes": ["A learned potential took the relaxation's first steps, and DFT finished it. No distortion of lower symmetry was looked for, except any that an order of spins or orbitals brings, so the crystal may be unstable against one.", "The values with spin–orbit coupling rest on a further run, with no atom moved. All the others leave it out.", "The hull is built from a list of measured and predicted phases of these elements, in the same method. Most of those were relaxed by a learned potential and then loosely by DFT, which in a few left the potential's cell as it was.", "A label such as S1 counts that element's sites, in the structure's order.", "Our list of phases has no other structure of this formula, so none was compared.", "Tb is calculated as trivalent, with its 4f electrons held in the core, so their moment and levels are left out. Its PAW file is pslibrary's, regenerated with an added f projector that was set by agreement with VASP.", "Holding 4f in the core leaves false steps in formation energy from one lanthanide to the next. The energy above the hull mostly cancels these steps. A frozen 4f shell overstates the lanthanides' contraction. In our r²SCAN tests against measured cells, insulators' volumes were typically 2% too large with Pr or Nd and 1 to 2% too small with Dy to Tm, against 0.5% too large with Y, La or Lu.", "r²SCAN puts Cu's and Ag's filled d levels too high, so such a compound's gap is typically 0.6 to 1.1 eV too narrow, and can close.", "Its values with spin–orbit coupling are our DFT code's without it, plus the changes that VASP finds in r²SCAN, since our DFT code can't add it with our PAW files that hold 4f electrons in the core."], "structure": {"cell": {"a": 4.009, "b": 10.299, "c": 6.719, "beta": 106.37}, "sites": [["Tb", "2a", 0, 0, 0], ["Cu", "2e", 0.454, 0.25, 0.9487], ["Sn", "2e", 0.5923, 0.25, 0.5095], ["S", "2e", 0.0678, 0.25, 0.1536], ["S", "4f", 0.3722, 0.0701, 0.7305]], "relaxed_in": "r²SCAN", "before_relaxation": {"source": "a calculated one from the Alexandria database", "space_group": "P2_1/m", "cell": {"a": 4, "b": 10.324, "c": 6.757, "beta": 106.37}, "sites": [["Tb", "2a", 0, 0, 0], ["Cu", "2e", 0.4529, 0.25, 0.947], ["Sn", "2e", 0.6109, 0.25, 0.5111], ["S", "2e", 0.0686, 0.25, 0.1552], ["S", "4f", 0.3697, 0.0695, 0.729]]}}, "values": {"formation_energy_eV_per_atom": -1.211, "energy_above_hull_meV_per_atom": 31, "band_gap_eV": 1.48, "gap_is_direct": false, "least_direct_gap_eV": 1.71, "density_g_per_cm3": 5.46, "volume_Å3_per_atom": 22.18, "magnetic_order_without_4f_moments": "none", "formation_energy_with_spin_orbit_eV_per_atom": -1.204, "band_gap_with_spin_orbit_eV": 1.47, "least_direct_gap_with_spin_orbit_eV": 1.69, "dimensions_of_bonding": 3, "is_polar": false, "nearest_neighbours_Å": {"Cu–S": 2.33, "Sn–S": 2.67, "Tb–S": 2.75}, "neighbours": {"Tb": "6 S (4 at 2.75 and 2 at 2.76 Å) and 4 Cu (2 at 3.23 and 2 at 3.33 Å) [TbS₆ octahedron, angles 86 to 94°]", "Cu": "4 S (2 at 2.33, 1 at 2.34 and 1 at 2.46 Å), 1 Sn at 3.15 Å and 4 Tb (2 at 3.23 and 2 at 3.33 Å) [CuS₄ tetrahedron, angles 105 to 113°]", "Sn": "3 S (2 at 2.67 and 1 at 2.70 Å) [SnS₃ trigonal pyramid]", "S1": "2 Cu at 2.34 and 2.46 Å, 1 Sn at 2.70 Å and 2 Tb at 2.76 Å", "S2": "1 Cu at 2.33 Å, 1 Sn at 2.67 Å and 2 Tb at 2.75 Å"}, "lowest_mixture_of_other_formulas": [{"formula": "TbCuS2", "space_group": "P2_1/c", "share_of_atoms": 0.667, "formation_energy_eV_per_atom": -1.619, "structure_is_from": "the Materials Project"}, {"formula": "SnS", "space_group": "Pnma", "share_of_atoms": 0.333, "formation_energy_eV_per_atom": -0.488, "structure_is_from": "the Materials Project"}], "energy_above_that_mixture_meV_per_atom": 31}, "notes_on_the_results": {"notes": ["Through its 6 S, Tb shares edges with 2 Tb and 4 Cu, and corners with 2 Tb (Tb–S–Tb 138°) and 6 Sn. Through its 4 S, Cu shares edges with 4 Tb and 1 Sn, and corners with 2 Cu (Cu–S–Cu 113°) and 2 Sn. Through its 3 S, Sn shares an edge with 1 Cu, and corners with 6 Tb and 2 Cu.", "The formation energy is relative to hcp Tb (taken without spin, though weak 5d moments would lower that metal by about 20 meV per atom in r²SCAN with 4f frozen), fcc Cu, grey Sn and orthorhombic S₈.", "No moments survive from a start with parallel spins.", "The band gap is indirect, from Γ to the zone-boundary point k = (0, 0, 0.5). The least direct gap lies at the zone-boundary point k = (0, 0, 0.5). Here k is in the reciprocal axes of the conventional cell.", "In VASP's r²SCAN, the gap with spin–orbit coupling is 1.49 eV, against 1.50 eV without it."]}, "run_times": {"relaxation_and_ground_state": ["The learned potential PET-OMat, first guess at the structure, which DFT may not use (12 atoms): 13 s on 4 vCPUs (AMD EPYC).", "Our DFT code, r²SCAN single point, 2 runs (12 atoms): 9 s (40 k-points, spin-polarised) and 12 s (162 k-points) on 4 vCPUs (AMD EPYC).", "Our DFT code, r²SCAN relaxation (12 atoms, 40 k-points, 7 steps): 11 s on 4 vCPUs (AMD EPYC).", "Our DFT code, r²SCAN single point with band energies (12 atoms, 40 k-points, bands at 109 k-points): 8 s on 16 vCPUs (AMD EPYC).", "Our DFT code, r²SCAN single point with band energies, 2 runs (12 atoms, 40 k-points): 6 s (bands at 10 k-points) and 7 s (bands at 21 k-points) on 4 vCPUs (AMD EPYC)."]}}